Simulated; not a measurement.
{"material": "amorphous Ge₂₇Se₇₃", "family": "selector and phase-change alloys", "design": {"base": "Se", "second": "Ge", "second_percent": 27, "third": null, "third_percent": 0, "fourth": null, "fourth_percent": 0}, "nominal_atomic_percent": {"Ge": 27.0, "Se": 73.0}, "method": "One cell of this glass, which learned potentials quenched from the melt and DFT then relaxed. One cell's values scatter about the glass's. The melts were cooled under a load, which was chosen to bring six trial glasses near their measured densities. So fast a quench leaves more disorder than a real glass has, and the composition may really crystallise or unmix. VASP then calculated the cells in r²SCAN+rVV10 at one k-point, without spin. A cell counts as relaxed if no force is over 0.15 eV/Å. A learned potential proposes how the ions follow a strain or a field, and directions in which it slides are pinned. That can leave one cell's modulus a fifth too high. The moduli are Voigt's averages, an upper bound. Neighbours are counted within 0.4 Å of the sum of their covalent radii but not across four-membered rings, and their means are over the atoms. The mean bond length averages each kind of bond's median. The formation energy is from the elements' crystals and molecules, whose runs had their own cutoff and k-meshes, with no correction. The electrons' responses are plain r²SCAN's. The spectrum is of independent electrons on a finer mesh, with the empty bands raised by HSE06's shift. Tauc's line is fitted where α is 100,000 to 400,000 per cm. The index is at 1550 nm, from that spectrum alone. The index leaves out the defects' absorption, below the Tauc gap or under 0.25 eV in r²SCAN. A nearly gapless cell's index can be a fifth from the others'.", "check_against_measurements": {"summary": "Against measurements on chalcogenide films and glasses, this method's mean error, and its root-mean-square error in a change, were: density 3% low and 4% (32 cases, and 1 with no value); Young's modulus 14% low and 20% (32 cases); index 7% high and 11% (18 cases); dielectric constant κ 4% high and 24% (8 cases, and 2 with no value); Tauc gap 22% low and 29% (27 cases). Over amorphous materials of all sorts, they were 1% high and 2% for 50 bond lengths, and 1% high and 13% for 53 coordination numbers. Between like materials the Tauc gap did no better than predicting no change. There were too few cases to judge dielectric constant κ. No formation energy or thermal conductivity was compared.", "properties": {"density": {"bar": "met", "least_change_taken_as_resolved": "10%"}, "Young's modulus": {"bar": "missed, with an error in a change of 20%, against a bar of 13% and 44% for predicting no change", "least_change_taken_as_resolved": "22%"}, "refractive index": {"bar": "missed, with an error in a change of 11%, against a bar of 3.5% and 22% for predicting no change", "least_change_taken_as_resolved": "13%"}, "mean bond length": {"bar": "missed, with an error in a change of 2.7% among films, against a bar of 2% and 22% for predicting no change", "least_change_taken_as_resolved": "4%"}, "mean coordination number": {"bar": "missed, with an error in a change of 13% (15% among films), against a bar of 10% and 69% for predicting no change", "least_change_taken_as_resolved": "17%"}}, "failed": {"Tauc gap, between like materials": "an error in a change of 29%, against a bar of 9% and 24% for predicting no change"}}, "atoms_in_the_cell": {"Ge": 27, "Se": 73}, "density_g_per_cm3": 4.221, "youngs_modulus_gpa": 16.4, "mean_coordination": 2.56, "mean_bond_length_angstrom": 2.38, "formation_energy_ev_per_atom": -0.158, "static_dielectric_constant": 9.401, "refractive_index": 2.495, "tauc_gap_ev": 1.711, "bulk_modulus_gpa": 12.57, "shear_modulus_gpa": 6.393, "electronic_dielectric_constant": 6.371, "hse06_gap_between_levels_at_gamma_ev": 1.192, "failures": [], "structure_from_the_learned_potential": {"cubic_cell_side_angstrom": 14.516, "positions_angstrom": {"Ge": [[11.289, 7.772, 6.016], [1.893, 7.272, 9.682], [7.818, 14.437, 6.905], [0.711, 2.797, 1.217], [3.79, 8.208, 0.618], [10.47, 1.822, 5.796], [12.242, 11.451, 0.076], [2.628, 14.103, 10.628], [10.842, 8.785, 12.694], [9.363, 2.529, 9.028], [11.069, 4.68, 4.471], [1.66, 13.747, 1.891], [8.604, 5.474, 7.26], [13.834, 5.323, 14.497], [3.005, 5.426, 6.69], [4.773, 14.246, 2.286], [6.414, 4.343, 14.232], [5.991, 10.986, 0.807], [13.96, 13.255, 11.968], [7.141, 2.608, 11.891], [8.85, 11.022, 7.65], [3.698, 9.713, 7.854], [1.536, 2.576, 8.396], [5.691, 11.84, 6.15], [0.947, 10.897, 9.753], [2.843, 3.112, 4.079], [8.492, 9.905, 11.088]], "Se": [[11.974, 2.498, 4.104], [10.197, 13.588, 1.383], [4.12, 4.968, 14.109], [12.083, 0.072, 12.606], [5.274, 7.888, 2.461], [7.386, 2.091, 7.776], [8.908, 7.423, 5.957], [10.642, 5.879, 2.472], [2.713, 11.754, 11.1], [0.612, 11.533, 2.036], [7.479, 4.927, 12.171], [14.286, 0.64, 1.562], [1.254, 1.606, 5.112], [13.63, 12.424, 9.779], [5.682, 14.18, 5.958], [11.22, 9.39, 0.454], [4.902, 14.51, 11.171], [2.993, 2.806, 1.748], [0.347, 8.793, 10.707], [2.052, 5.284, 11.007], [0.42, 10.871, 4.366], [9.402, 14.384, 5.108], [6.455, 5.58, 8.217], [7.22, 12.196, 13.677], [5.142, 11.478, 8.418], [1.071, 0.434, 12.235], [9.779, 4.903, 9.223], [10.556, 13.038, 13.607], [1.994, 0.2, 8.426], [4.047, 8.231, 9.671], [1.241, 6.802, 7.462], [6.668, 11.341, 11.57], [7.084, 8.963, 1.417], [11.213, 11.072, 7.208], [8.368, 13.085, 8.762], [8.984, 3.811, 5.446], [2.248, 5.364, 4.454], [0.477, 3.504, 13.495], [6.476, 12.612, 2.491], [3.647, 3.466, 7.814], [8.588, 8.089, 12.602], [5.973, 1.802, 2.713], [3.922, 11.072, 4.8], [4.319, 8.904, 5.701], [13.991, 8.804, 3.945], [12.339, 12.589, 2.124], [13.902, 4.516, 2.222], [12.321, 7.071, 11.938], [9.138, 1.533, 11.153], [1.525, 10.67, 7.499], [0.274, 7.501, 14.243], [4.474, 7.09, 13.145], [0.417, 3.885, 10.074], [9.403, 4.091, 1.565], [12.456, 5.708, 6.066], [5.234, 6.239, 6.302], [8.149, 9.115, 8.899], [14.265, 11.346, 13.384], [0.033, 2.935, 6.603], [3.75, 10.549, 0.194], [11.315, 1.662, 7.995], [10.775, 10.677, 11.249], [3.44, 13.986, 0.301], [7.293, 5.175, 1.748], [6.812, 1.98, 14.151], [11.627, 5.469, 13.531], [11.621, 8.917, 3.966], [5.099, 2.631, 4.716], [5.102, 2.324, 10.728], [1.767, 7.389, 1.556], [7.829, 10.965, 5.511], [11.983, 8.993, 7.923], [2.974, 14.029, 3.87]]}}, "structure_relaxed_by_dft": {"cubic_cell_side_angstrom": 14.485, "positions_angstrom": {"Ge": [[11.312, 7.765, 5.99], [2.013, 7.226, 9.69], [7.775, 14.384, 6.917], [0.598, 2.716, 1.201], [3.873, 8.221, 0.567], [10.412, 1.78, 5.827], [12.031, 11.927, 0.187], [2.674, 14.04, 10.537], [10.862, 8.992, 12.731], [9.261, 2.455, 9.067], [11.018, 4.658, 4.499], [1.632, 13.62, 1.815], [8.615, 5.431, 7.29], [13.788, 5.376, 0.048], [3.043, 5.38, 6.657], [4.744, 14.2, 2.248], [6.311, 4.295, 14.308], [6.139, 10.997, 0.767], [13.825, 13.414, 11.807], [7.045, 2.592, 11.925], [8.804, 10.984, 7.588], [3.727, 9.62, 7.742], [1.569, 2.515, 8.339], [5.684, 11.797, 6.051], [1.05, 10.838, 9.709], [2.75, 3.098, 4.033], [8.498, 9.895, 11.029]], "Se": [[11.919, 2.475, 4.138], [9.91, 13.025, 2.1], [4.02, 4.968, 14.229], [11.891, 0.137, 11.91], [5.356, 7.867, 2.403], [7.291, 2.059, 7.801], [8.932, 7.351, 5.94], [10.595, 5.843, 2.488], [2.84, 11.7, 10.994], [0.715, 11.382, 1.857], [7.336, 4.917, 12.229], [14.187, 0.528, 1.545], [1.111, 1.624, 5.01], [13.696, 12.296, 9.691], [5.632, 14.142, 5.951], [11.137, 9.708, 0.463], [4.996, 14.461, 10.883], [2.907, 2.764, 1.7], [0.52, 8.753, 10.76], [2.152, 5.208, 10.996], [0.621, 10.678, 4.201], [9.306, 14.355, 5.068], [6.46, 5.551, 8.22], [7.449, 12.101, 13.607], [5.121, 11.429, 8.314], [1.174, 0.465, 12.105], [9.686, 4.826, 9.306], [10.696, 13.831, 14.2], [2.017, 0.15, 8.321], [4.168, 8.191, 9.596], [1.299, 6.751, 7.484], [6.637, 11.258, 11.582], [7.198, 8.977, 1.455], [11.161, 11.057, 7.105], [8.306, 13.004, 8.767], [8.916, 3.769, 5.463], [2.229, 5.374, 4.435], [0.323, 3.493, 13.475], [6.533, 12.663, 2.453], [3.684, 3.383, 7.722], [8.69, 8.037, 12.476], [5.896, 1.81, 2.715], [3.954, 10.989, 4.662], [4.378, 8.827, 5.584], [13.968, 8.708, 3.821], [12.168, 12.36, 2.519], [13.858, 4.482, 2.271], [12.382, 7.24, 12.019], [8.994, 1.449, 11.19], [1.526, 10.505, 7.435], [0.3, 7.552, 14.248], [4.437, 7.001, 13.086], [0.514, 3.837, 10.051], [9.366, 4.029, 1.614], [12.452, 5.686, 6.07], [5.276, 6.176, 6.261], [8.156, 9.076, 8.832], [14.051, 11.651, 13.405], [0.015, 2.95, 6.6], [3.908, 10.551, 0.095], [11.212, 1.551, 8.059], [10.667, 10.851, 11.255], [3.427, 13.98, 0.247], [7.268, 5.143, 1.817], [6.703, 1.928, 14.184], [11.588, 5.669, 13.59], [11.585, 8.888, 3.919], [4.976, 2.564, 4.729], [5.0, 2.347, 10.759], [1.828, 7.499, 1.577], [7.84, 10.972, 5.422], [11.968, 9.026, 7.894], [2.934, 13.952, 3.808]]}}, "run_times": ["melt and quench on a learned NEP in LAMMPS, and an anneal on PET-MAD-S 1.6, 6 runs (100 atoms): 756 to 810 s each on 4 vCPUs (AMD EPYC, Intel Xeon).", "r²SCAN+rVV10 relaxation in VASP, 6 runs (100 atoms): 324 to 1,187 s each on 16 vCPUs (AMD EPYC, Intel Xeon).", "r²SCAN response to a field in VASP, 4 runs (100 atoms): 1,143 to 2,182 s each on 16 vCPUs (AMD EPYC, Intel Xeon).", "r²SCAN+rVV10 force constants in VASP, 4 runs (100 atoms): 451 to 739 s each on 16 vCPUs (AMD EPYC, Intel Xeon).", "r²SCAN+rVV10 elastic constants in VASP, 6 runs (100 atoms): 774 to 1,617 s each on 16 vCPUs (AMD EPYC, Intel Xeon).", "HSE06 levels in VASP, 4 runs (100 atoms): 149 to 304 s each on 16 vCPUs (AMD EPYC, Intel Xeon).", "r²SCAN optical spectrum in VASP, 4 runs (100 atoms): 479 to 614 s each on 16 vCPUs (AMD EPYC, Intel Xeon)."]}